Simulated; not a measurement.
{"formula": "YPt2Si", "space_group": "Pnma", "property": "relaxed structure and formation energy", "method": {"name": "r²SCAN", "program": "our DFT code", "known_error": "On alloys and other crystals with few anions or none in our tests, it missed measured formation enthalpies by 0.05 eV per atom and volumes by 1.5% on average. Its competing phases and elements may have used one too. Put on one zero, their energies agreed within 0.13 meV per atom in nine of ten, but about one magnetic run in fifty ended in another state."}, "notes": ["A learned potential took the relaxation's first steps, and DFT finished it. No distortion of lower symmetry was looked for, except any that an order of spins or orbitals brings, so the crystal may be unstable against one.", "The values with spin–orbit coupling rest on a further run, with no atom moved. All the others leave it out. In our tests on six compounds, our DFT code and VASP differed by 0.01 eV per atom on average in the coupling's effect on the formation energy.", "The hull is built from a list of measured and predicted phases of these elements, in the same method. Most of those were relaxed by a learned potential and then loosely by DFT, which in a few left the potential's cell as it was.", "In our tests the cohesive energies of 22 transition metals missed by 0.4 eV per atom on average, and a compound carries its elements' errors in proportion.", "The states at the Fermi level are averaged over about 0.1 eV.", "The formation energy is relative to hcp Y (ferromagnetic in r²SCAN, unlike the real metal; the moments lower it by about 40 meV per atom), fcc Pt and diamond Si."], "values": {"formation_energy_eV_per_atom": -1.244, "energy_above_hull_meV_per_atom": 0, "cohesive_energy_eV_per_atom": 6.28, "band_gap_eV": 0.0, "states_at_fermi_level_per_eV_per_atom": 0.37, "unenhanced_sommerfeld_coefficient_mJ_per_K2_per_mol_of_atoms": 0.88, "density_g_per_cm3": 12.07, "volume_Å3_per_atom": 17.44, "magnetic_order": "none", "formation_energy_with_spin_orbit_eV_per_atom": -1.221, "band_gap_with_spin_orbit_eV": 0.0, "states_at_fermi_level_with_spin_orbit_per_eV_per_atom": 0.37, "dimensions_of_bonding": 3, "is_polar": false, "nearest_neighbours_Å": {"Pt–Si": 2.47, "Y–Si": 2.96}, "neighbours": {"Y": "3 Si (2 at 2.96 and 1 at 2.98 Å) and 10 Pt at 2.98 to 3.49 Å", "Pt": "3 Si (1 at 2.47, 1 at 2.50 and 1 at 2.61 Å), 4 Pt (1 at 2.75, 1 at 2.91 and 2 at 3.02 Å) and 5 Y at 2.98 to 3.49 Å", "Si": "6 Pt (2 at 2.47, 2 at 2.50 and 2 at 2.61 Å) and 3 Y (2 at 2.96 and 1 at 2.98 Å)"}, "shortest_distances_of_other_pairs_Å": {"Y–Y": 3.8, "Si–Si": 3.86}, "lowest_mixture_of_other_formulas": [{"formula": "Y2Pt3Si2", "space_group": "Pbam", "share_of_atoms": 0.583, "formation_energy_eV_per_atom": -1.297, "structure_is_by_analogy": true}, {"formula": "YPt3Si", "space_group": "P4mm", "share_of_atoms": 0.417, "formation_energy_eV_per_atom": -1.163, "structure_is_by_analogy": true}], "energy_above_that_mixture_meV_per_atom": -3}, "structure": {"cell": {"a": 7.309, "b": 6.927, "c": 5.512}, "sites": [["Y", "4c", 0.0266, 0.25, 0.1367], ["Pt", "8d", 0.1801, 0.0512, 0.5916], ["Si", "4c", 0.3783, 0.25, 0.8634]], "relaxed_in": "r²SCAN", "before_relaxation": {"source": "a calculated one from the Materials Project", "space_group": "Pnma", "cell": {"a": 7.313, "b": 6.929, "c": 5.515}, "sites": [["Y", "4c", 0.0262, 0.25, 0.1366], ["Pt", "8d", 0.1802, 0.0513, 0.5915], ["Si", "4c", 0.378, 0.25, 0.8638]]}}, "notes_on_the_results": {"notes": ["Learned potentials relaxed some other structures of this formula and put them higher, and DFT didn't calculate them, so one may still be lower. The nearest are in space groups Cmcm and P6_3/mmc, and are estimated to lie about 20 and 100 meV per atom higher.", "The relaxed crystal is itself among the listed phases, one from the Materials Project, and the Materials Project or the COD lists a sample in its space group.", "No lower state came from starting with parallel or opposed spins."]}, "run_times": {"relaxation_and_ground_state": ["Our DFT code, r²SCAN single point, 12 runs: from 13 s (16 atoms, 120 k-points, spin-polarised, light settings) to 1.7 min (32 atoms, 64 k-points, spin-polarised, light settings) on 4 vCPUs, summing to 8.6 min.", "Our DFT code, r²SCAN relaxation (16 atoms, 160 k-points, 5 steps): 39 s on 4 vCPUs (Intel Xeon 6975P-C).", "Our DFT code, r²SCAN single point with band energies (16 atoms, 160 k-points, bands at 170 k-points): 43 s on 4 vCPUs (Intel Xeon 6975P-C).", "Our DFT code, r²SCAN single point with density of states (16 atoms, 72 k-points, 576-point k-mesh for the density of states): 17 s on 4 vCPUs (AMD EPYC 9R05).", "Our DFT code, r²SCAN+SOC single point with density of states (16 atoms, 72 k-points, 576-point k-mesh for the density of states): 4 s on one H100 GPU.", "Together these used 41 vCPU-minutes and 4 s of an H100."]}}